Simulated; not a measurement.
{"formula": "Sr6RhSb2", "space_group": "P-62m", "property": "magnetic ground state among collinear orders", "method": {"name": "r²SCAN+rVV10", "program": "dft", "known_error": "On metals with no moment on V to Ni or in an f shell in our tests, it told rightly whether a magnet has a net moment or is an antiferromagnet in 4 of 7, gave moments to 7 of 18 that have no magnetic order, and made weak magnets' moments several times too large. Its competing phases and elements may have used any of our builds. Put on one zero, their energies agreed within 0.13 meV per atom in nine of ten, but about one magnetic run in fifty ended in another state."}, "notes": ["The moments are spins alone, and a site's is that within a sphere whose radius is about 0.4 of its atom's shortest bond.", "A label such as Sr1 counts that element's sites, in the structure's order.", "r²SCAN+rVV10 can give a metal moments that are too large, or that the real one lacks, and can choose the wrong order."], "caution": "Some of these results are doubtful; see the notes after them.", "structure": {"cell": {"a": 8.703, "c": 4.754}, "sites": [["Sr", "3f", 0.4078, 0, 0], ["Sr", "3g", 0.7571, 0, 0.5], ["Rh", "1a", 0, 0, 0], ["Sb", "2d", "1/3", "2/3", 0.5]], "relaxed_in": "r²SCAN+rVV10", "starting_structure": "a calculated one from the Alexandria database"}, "values": {"magnetic_order": "antiferromagnetic", "kind_of_order_is_decided_in_this_method": true, "net_moment_μB_per_formula_unit": 0.0, "site_moments_μB": {"Sr1": [0.08, -0.08], "Rh": [0.33, -0.33]}, "list_of_orders": [{"order": "the ground state's order (spins opposed in all of the Rh–Rh pairs at 4.74 Å and none at 8.70 Å)", "energy_meV_per_magnetic_atom": -16.3}, {"order": "spins opposed in all of the Rh–Rh pairs at 4.74 Å and 2/3 at 8.70 Å", "energy_meV_per_magnetic_atom": -12.5}, {"order": "parallel spins (0.2 μB on Rh)", "energy_meV_per_magnetic_atom": 0}, {"order": "spins opposed in none of the Rh–Rh pairs at 4.74 Å and 2/3 at 8.70 Å", "energy_meV_per_magnetic_atom": 12.1}]}, "ground_state": {"method": "r²SCAN+rVV10", "program": "dft", "energy_above_hull_meV_per_atom": 57}, "notes_on_the_results": {"notes": ["By their coarse meshes of k-points, the list's energies can be several meV off.", "Spins are opposed in all of the Rh–Rh pairs at 4.75 Å. The spins form alternating (001) layers, 4.8 Å apart.", "This is the lowest state found from five collinear starts. The list's distances and energies, per Rh, are from rougher runs with fewer k-points, on the structure relaxed from parallel spins. With the two compared states relaxed and with the full k-points, this state lies 19.0 meV per Rh below parallel spins. The list leaves out the state without moments, which lies at +88.", "Its bands and formation energy have no values with spin–orbit coupling, since the further runs for that didn't find the crystal's magnetic state again.", "The sizes of their spin moments in μB with the coupling, and in brackets without it, are: Rh 0.35 (0.00).", "The ground state leaves out spin–orbit coupling, which is strong on Rh, and can change or remove the moments, and with them the order and any gap."]}}